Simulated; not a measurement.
{"formula": "La3ZnAlS7", "space_group": "P6_3", "property": "point defect", "of": {"defect": "La on Zn's site"}, "method": {"name": "r²SCAN supercell at one k-point, searched from several starting structures in PBEsol, corrected for its size, and set against HSE06's band edges", "program": "VASP 6.6.1, with our DFT code for the band edges and the permittivity, and pydefect 0.10.1 for the correction"}, "notes": ["Charges from +1 to −3 were calculated, in a supercell of 48 atoms whose images lie 10.3 Å apart. There, at one mean-value k-point, away from Γ, VASP relaxed 17 defect structures with PBEsol, and then, with r²SCAN, the best at each charge that the defect held. A relaxation stops, often at its first step in the second functional, once it is predicted to gain under 4 meV more in the first or 8 meV in the second, and that gain is counted. One that runs out of steps may have up to 50 meV left. The size correction (after Kumagai and Oba) uses a static permittivity of 14.9 to 16.4 by axis.", "The remaining notes are on the crystal's structure and ground state.", "The gap in r²SCAN is typically 20 to 30% too narrow, by our tests."], "caution": "Some of these results are doubtful; see the notes after them.", "values": {"host_band_gap_eV": 3.31, "stable_charges": [1, 0, -1, -2], "transition_levels": [{"charges": "+1/0", "above_valence_band_eV": 2.67, "below_conduction_band_eV": 0.64}, {"charges": "0/-1", "above_valence_band_eV": 2.74, "below_conduction_band_eV": 0.57}, {"charges": "-1/-2", "above_valence_band_eV": 3.28, "below_conduction_band_eV": 0.03}], "formation_energy_with_fermi_level_at_valence_band_top_eV": {"+1": -0.02, "0": 2.66, "-1": 5.4, "-2": 8.68}, "formation_energy_with_fermi_level_in_mid_gap_eV": 1.64, "growth_for_these_energies": {"favours_the_defect": "most", "chemical_potentials_from_elements_at_0_K_eV": {"La": -3.35, "Zn": 0.0}, "in_equilibrium_with": ["the phases into which the crystal would decompose, in its place", "elemental Zn", "solid La₂S₃ from the Materials Project", "solid ZnS from the Materials Project"]}, "opposite_growth": {"chemical_potentials_from_elements_at_0_K_eV": {"La": -5.81, "Zn": -1.64}, "in_equilibrium_with": ["the phases into which the crystal would decompose, in its place", "solid La₂S₃ from the Materials Project", "solid ZnS from the Materials Project", "solid La₁₀S₁₉ from the Materials Project"], "adds_to_formation_energy_eV": 0.82}, "unpaired_electrons": {"+1": 0, "0": 1, "-1": 0, "-2": 1}, "capture_of_a_carrier": {"charge_before": 0, "captures": "hole", "zero_phonon_line_eV": 2.67, "relaxation_energy_eV": 0.78, "mean_phonon_energy_meV": 25, "huang_rhys_factor": 31.3, "classical_barrier_to_nonradiative_capture_eV": 1.14, "emission_peak_if_radiative_eV": 1.89, "emission_width_at_300_K_eV": 0.49}}, "structure": {"cell": {"a": 10.277, "c": 6.118}, "sites": [["La", "6c", 0.1377, 0.3752, 0], ["Zn", "2a", 0, 0, 0.0635], ["Al", "2b", "1/3", "2/3", 0.4189], ["S", "2b", "1/3", "2/3", 0.7827], ["S", "6c", 0.0927, 0.2486, 0.5334], ["S", "6c", 0.1037, 0.5831, 0.2723]], "relaxed_in": "r²SCAN", "starting_structure": "a calculated one from the Materials Project"}, "ground_state": {"method": "r²SCAN", "program": "our DFT code", "energy_above_hull_meV_per_atom": 7, "magnetic_order": "none"}, "notes_on_the_results": {"notes": ["Aligned by the mean electrostatic potential, HSE06's valence-band top lies 0.37 eV below r²SCAN's, and its conduction-band bottom 0.20 eV above r²SCAN's, whose gap is 2.73 eV with the supercell's settings. Unless it is said below, a deep level stays put while those edges move, so its depth changes by that edge's shift.", "At a charge of +1, it has 6 S at 2.75 to 2.82 Å and 2 Zn at 3.15 to 3.33 Å, where Zn had 3 S at 2.24 Å and 2 Zn at 3.06 Å, and lies 1.3 Å off the site, and 2 Zn atoms have moved 1.1 to 1.4 Å off their sites. At a charge of 0, with one unpaired electron and 56% of the atoms' spin on one Zn and one La, it has 6 S at 2.77 to 2.89 Å and 2 Zn at 3.13 to 3.24 Å, where Zn had 3 S at 2.24 Å and 2 Zn at 3.06 Å, and lies 1.1 Å off the site, and 3 Zn atoms have moved 1.0 to 1.3 Å off their sites. At a charge of −1, it has 6 S at 2.79 to 2.93 Å and 2 Zn at 2.96 to 3.27 Å, where Zn had 3 S at 2.24 Å and 2 Zn at 3.06 Å, and lies 1.1 Å off the site, and 3 Zn atoms have moved 1.2 to 1.3 Å off their sites. At a charge of −2, with one unpaired electron and 54% of the atoms' spin on two La, it has 6 S at 2.81 to 2.93 Å and 2 Zn at 2.95 to 3.26 Å, where Zn had 3 S at 2.24 Å and 2 Zn at 3.06 Å, and lies 1.1 Å off the site, and 3 Zn atoms have moved 1.2 to 1.3 Å off their sites.", "These energies put the crystal 7 meV per atom above its competing phases of other formulas, which is within the functional's error, so it is taken as level with them, which narrows the chemical potentials' range or fixes them.", "At a charge of 0 the defect can capture a hole from the valence-band top, which frees 2.67 eV. The atoms then move, by 4.0 amu^½ Å in mass-weighted distance, and give 0.78 eV to phonons, so the emission peaks at 1.89 eV. Of that relaxation, 0.16 eV is the correction for the cell's size, mostly for the ions' polarisation beyond it. The motion and its forces are only those within the cell. By the forces that set off that motion, the phonons' mean energy is 25 meV, and so the Huang–Rhys factor is 31. That makes the band 0.33 eV wide at half its height in the cold, and 0.49 eV at 300 K. The two states' parabolas cross 1.1 eV up, which is the classical barrier to capture without light. Any error in HSE06's gap passes into these energies. Stiff modes rule the phonons' mean energy, so the Huang–Rhys factor is a lower bound. In our tests in GaN, this method's emission peaks were 0.15 to 0.9 eV too low.", "Where La has a partly filled d or f shell, its levels are less sure, since r²SCAN misplaces such a shell. Much of the conduction-band bottom lies on La, whose 4f levels r²SCAN misplaces, so the defect's levels are less sure than usual. That near the conduction-band bottom, and at so high a charge, (−1/−2) may not lie in the gap at all, given the error of the correction for the cell's size.", "These numbers aren't settled, and are only for information. With the Fermi level at the valence-band top, the formation energy came out at 12.14 eV at a charge of −3.", "With the Fermi level less than 0.02 eV above the valence-band top its energy is below zero, so it would form until it had pushed the Fermi level back.", "The level (−1/−2) lies inside r²SCAN's own conduction band, and would leave the gap if it moved with that edge to HSE06's. By this method, the last electron at a charge of −2 is bound hardly more deeply, if at all, than one that traps itself in the perfect crystal, which gains 0.34 eV with its self-interaction avoided. So it may belong or pass to the host, and that charge may not be stable. The charge 0 is stable by only 0.03 eV, which is within this method's error, so it may not be stable at all. This La has its usual valence at a charge of +1, so at −2 the last electrons may be trapped on the host's atoms beside it. Only the nearest neighbours are listed, so longer bonds may be left out. HSE06 often makes so wide a gap too narrow, by a few tenths of an eV or, in the widest, by over 2 eV, so levels may lie further from one edge or both than is given, and one just inside the true gap may be missed. The edges' error also passes into the formation energies of charged states, and of those with a shallow or localised carrier.", "The remaining notes are on the crystal's structure and ground state.", "The crystal's relaxation moved far from the starting structure."], "on_the_method": {"known_error": "This sort of defect wasn't checked systematically, but donors' levels deeper than 0.1 eV were 0.4 eV from measured ones on average, and anion vacancies' 0.6 eV; formation energies were 0.5 eV off for Schottky and Frenkel pairs, nearly all in halides, and a like calculation of neutral oxygen vacancies was 0.8 eV off."}}, "run_times": {"this_property": ["Our DFT code, r²SCAN single point (24 atoms, 36 k-points): 20 s on 4 vCPUs (AMD EPYC).", "Our DFT code, HSE06 single point with band energies (24 atoms, 36 k-points, bands at 4 k-points): 4.5 min on 32 vCPUs (AMD EPYC).", "Our DFT code, r²SCAN single point with band energies (24 atoms, 45 k-points, bands at 4 k-points): 27 s on 4 vCPUs (AMD EPYC).", "Our DFT code, r²SCAN DFPT Γ-point phonons, permittivity and Born charges with their ground state (24 atoms, 45 k-points, further k-points of its own for the field's response): 2.3 min on 16 vCPUs (AMD EPYC).", "pydefect, finite-size charge corrections, 24 runs: 2 to 5 s each on 4 vCPUs (AMD EPYC), summing to 70 s.", "Its runs, timed or not, include those on the perfect crystal, and any on an element, but not those behind its hull of competing phases."]}}